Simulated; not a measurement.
{"formula": "TiBe12", "space_group": "I4/mmm", "property": "relaxed structure and ground state", "method": {"name": "rev-vdW-DF2", "program": "VASP 6.6.1", "in_general": "The crystal is relaxed with density functional theory in VASP, a plane-wave PAW code, using rev-vdW-DF2, a nonlocal van der Waals functional, with spin. DFT starts from a learned potential's guess (PET-MAD or PET-OMat) where that lies near the starting structure, and from the starting structure too where the guess goes far. A few collinear magnetic orders are tried wherever a moment survives, and the relaxation keeps the starting symmetry unless such an order lowers it. All this is at 0 K, for perfectly ordered crystals, without zero-point energy, spin–orbit coupling or a Hubbard U. VASP gives the energies, forces and stresses, and our own optimiser moves the atoms and the cell, with the stress corrected for the finite cutoff."}, "structure": {"cell": {"a": 7.311, "c": 4.132}, "sites": [["Ti", "2a", 0, 0, 0], ["Be", "8f", 0.25, 0.25, 0.25], ["Be", "8i", 0.3512, 0, 0], ["Be", "8j", 0.2825, 0.5, 0]], "relaxed_in": "rev-vdW-DF2", "starting_structure": "a calculated one from the Materials Project", "before_relaxation": {"space_group": "I4/mmm", "cell": {"a": 7.325, "c": 4.164}, "sites": [["Ti", "2a", 0, 0, 0], ["Be", "8f", 0.25, 0.25, 0.25], ["Be", "8i", 0.3508, 0, 0], ["Be", "8j", 0.2829, 0.5, 0]]}}, "values": {"volume_Å3_per_atom": 8.49, "density_g_per_cm3": 2.35, "formation_energy_eV_per_atom": -0.145, "band_gap_eV": 0.0, "magnetic_order": "none"}, "notes_on_the_results": {"notes": ["Relaxed TiBe₁₂: space group I4/mmm, 13 atoms in the primitive cell, 8.49 Å³ per atom, 2.35 g/cm³", "Neighbours: Ti has 20 Be (4 at 2.57, 8 at 2.61 and 8 at 2.78 Å). Be1 has 10 Be (2 at 2.07, 4 at 2.11 and 4 at 2.23 Å) and 2 Ti at 2.78 Å [icosahedron]. Be2 has 13 Be at 2.18 to 2.58 Å and 1 Ti at 2.57 Å. Be3 has 10 Be at 2.11 to 2.33 Å and 2 Ti at 2.61 Å [distorted icosahedron].", "Formation energy: −0.145 eV per atom, from ω-Ti (space group P6/mmm; rev-vdW-DF2 puts this form 11 meV per atom lower than hcp Ti) and hcp Be (space group P6_3/mmc).", "Magnetism: no moments survive from a start with parallel spins.", "Band gap (rev-vdW-DF2): none, so it is a metal. The density of states at the Fermi level, averaged over about 0.1 eV, is 0.23 per eV per atom."]}, "run_times": {"this_calculation": ["VASP, rev-vdW-DF2 single point, 2 runs (13 atoms): 32 s (45 k-points, spin-polarised, light settings) and 62 s (500 k-points) on 16 vCPUs (AMD EPYC).", "The learned potential PET-OMat, finite-difference Hessian to precondition DFT's relaxation (13 atoms): 9 s on 4 vCPUs (AMD EPYC).", "VASP, rev-vdW-DF2 relaxation (13 atoms, 160 k-points, 4 steps): 1.8 min on 16 vCPUs (AMD EPYC).", "VASP, rev-vdW-DF2 single point with band energies (13 atoms, 384 k-points, bands at 140 k-points): 1.7 min on 16 vCPUs (AMD EPYC).", "Together these used 82 vCPU-minutes."]}}